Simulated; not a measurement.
{"material": "amorphous Mg₀.₉B₀.₁O₀.₇₆N₀.₁₉ on Ge", "family": "amorphous insulators on silicon, germanium and other cubic channels", "design": {"channel": "Ge", "host": "Mg", "guest": "B", "share": 0.1, "nitrogen": 0.2}, "what": "one periodic stack of amorphous Mg₀.₉B₀.₁O₀.₇₆N₀.₁₉ and Ge(001), with two interfaces", "formula": "Mg77B9Ge88N19O78", "method": "A stack is periodic, with two abrupt interfaces on Ge(001), and has no native oxide, interlayer, hydrogen or fixed charge. The insulator has just enough extra anions to take the electrons of the faces' cut bonds. The insulator was melted and quenched between the faces by the learned potential PET-MAD, with every mass set to 25 u, under restraints that keep the channel whole, its back bonds free of anions, the anions apart and the film unpolarised. Then r²SCAN relaxed it for up to about eight steps at one k-point, with the channel's inner planes held, and lined up the two sides by the potentials at their atoms. The insulator's edges are medians over 6 cells of the glass alone, which PET-MAD quenched and r²SCAN relaxed. They are from PBE0 with 1/ε∞ of exact exchange, in one snapshot of PET-MAD's zero-point and 300 K vibrations. The channel's edges are HSE06's at r²SCAN's lattice, with the valence edge raised as spin–orbit coupling raises r²SCAN's. The code is our DFT code, but for the channel's lattice and spin–orbit shift and the glass's ε∞, which are VASP's.", "check_against_measurements": {"summary": "This method failed its check, against internal photoemission from one group on 12 channels and photoemission from seven groups on silicon. Between channels, a change in the insulator's conduction edge over the channel's valence edge was 0.68 eV off (root mean square), where 0.5 was allowed and predicting no change gives 0.70. A change of insulator was 0.69 eV off for electrons, against 0.64, and 0.87 for holes, against 0.92. Without silica, both were about twice as far off as predicting no change. Against internal photoemission, the conduction edges of insulators other than silica lay 0.5 eV too low on silicon, on average, and 0.5 eV too high on germanium. Barriers for holes were 0.7 eV too high on average, and Al₂O₃'s and HfO₂'s on silicon 0.9 to 2.3 eV too high. Nine of the alloy channels weren't compared, SiGe among them. The channel's gap, which the barrier for electrons subtracts, is unchecked, as are the density, the permittivity and the bonds.", "properties": {}}, "caveats": ["The potential feels no long-range field, and it sets where the ions near the interface end up, and so the interface's dipole. Melting eight pairs again in r²SCAN moved their mean barriers by up to 0.7 eV, and the standard errors leave that out.", "A stack has a gap if r²SCAN gives it over 0.3 eV at its one k-point. The others are averaged in, and the mean is unsound if they are the majority.", "By our own rule, a cell is partly crystallised if its cations' strongest Bragg peak is over half a perfect crystal's. Glassy ones have 0.15 to 0.4 of it, and some lie between.", "The hybrid's gaps of these glasses can miss those of real films by about 2 eV either way. Silica's is 9.9 eV against a measured 8.9 (Afanas'ev and Stesmans, 2000)."], "this_stack": {"electron_barrier_ev": null, "hole_barrier_ev": null, "r2scan_gap_at_one_k_point_ev": 0.086}, "mean_of_all_stacks": {"electron_barrier_ev": null, "hole_barrier_ev": null, "percent_with_a_gap": 40.0}, "partly_crystallised": false, "strongest_bragg_peak_of_the_cations": 0.144, "mean_atom_of_the_channel_faces": {"bonds_to_insulator_anions": 1.812, "bonds_to_insulator_cations": 0.312, "bonds_along_the_face": 0.125, "share_with_under_four_bonds": 0.0}, "largest_force_left_ev_angstrom": 0.195, "quench_ps": 13.8, "structure_from_learned_potential": {"lattice_angstrom": [[11.361, 0.0, 0.0], [0.0, 11.361, 0.0], [0.0, 0.0, 33.38]], "sites_fractional": [["Ge", 0.9909, 0.9742, 0.4264], ["Ge", 0.3205, 0.3138, 0.4228], ["Ge", 0.9923, 0.4642, 0.432], ["Ge", 0.2565, 0.768, 0.4282], ["Ge", 0.4755, 0.9683, 0.4417], ["Ge", 0.7639, 0.2793, 0.4218], ["Ge", 0.4828, 0.4676, 0.4117], ["Ge", 0.7615, 0.7685, 0.4306], ["Ge", 0.1361, 0.3706, 0.3854], ["Ge", 0.384, 0.1228, 0.3913], ["Ge", 0.1307, 0.8761, 0.3804], ["Ge", 0.3683, 0.6288, 0.383], ["Ge", 0.6328, 0.3716, 0.3726], ["Ge", 0.8761, 0.123, 0.3872], ["Ge", 0.6226, 0.8848, 0.3887], ["Ge", 0.8859, 0.6243, 0.3899], ["Ge", 0.0029, 0.247, 0.3429], ["Ge", 0.2553, 0.0088, 0.3424], ["Ge", 0.0007, 0.7485, 0.3417], ["Ge", 0.2471, 0.503, 0.3403], ["Ge", 0.4978, 0.2398, 0.3399], ["Ge", 0.7491, 0.0021, 0.3428], ["Ge", 0.5027, 0.7537, 0.3429], ["Ge", 0.7604, 0.5112, 0.3404], ["Ge", 0.125, 0.125, 0.2978], ["Ge", 0.375, 0.375, 0.2978], ["Ge", 0.125, 0.625, 0.2978], ["Ge", 0.375, 0.875, 0.2978], ["Ge", 0.625, 0.125, 0.2978], ["Ge", 0.875, 0.375, 0.2978], ["Ge", 0.625, 0.625, 0.2978], ["Ge", 0.875, 0.875, 0.2978], ["Ge", 0.0, 0.0, 0.2553], ["Ge", 0.25, 0.25, 0.2553], ["Ge", 0.0, 0.5, 0.2553], ["Ge", 0.25, 0.75, 0.2553], ["Ge", 0.5, 0.0, 0.2553], ["Ge", 0.75, 0.25, 0.2553], ["Ge", 0.5, 0.5, 0.2553], ["Ge", 0.75, 0.75, 0.2553], ["Ge", 0.125, 0.375, 0.2127], ["Ge", 0.375, 0.125, 0.2127], ["Ge", 0.125, 0.875, 0.2127], ["Ge", 0.375, 0.625, 0.2127], ["Ge", 0.625, 0.375, 0.2127], ["Ge", 0.875, 0.125, 0.2127], ["Ge", 0.625, 0.875, 0.2127], ["Ge", 0.875, 0.625, 0.2127], ["Ge", 0.0, 0.25, 0.1702], ["Ge", 0.25, 0.0, 0.1702], ["Ge", 0.0, 0.75, 0.1702], ["Ge", 0.25, 0.5, 0.1702], ["Ge", 0.5, 0.25, 0.1702], ["Ge", 0.75, 0.0, 0.1702], ["Ge", 0.5, 0.75, 0.1702], ["Ge", 0.75, 0.5, 0.1702], ["Ge", 0.125, 0.125, 0.1276], ["Ge", 0.375, 0.375, 0.1276], ["Ge", 0.125, 0.625, 0.1276], ["Ge", 0.375, 0.875, 0.1276], ["Ge", 0.625, 0.125, 0.1276], ["Ge", 0.875, 0.375, 0.1276], ["Ge", 0.625, 0.625, 0.1276], ["Ge", 0.875, 0.875, 0.1276], ["Ge", 0.0024, 0.9975, 0.0864], ["Ge", 0.2542, 0.2496, 0.0854], ["Ge", 0.998, 0.5012, 0.0884], ["Ge", 0.2428, 0.7641, 0.086], ["Ge", 0.506, 0.9938, 0.0815], ["Ge", 0.7487, 0.2512, 0.0818], ["Ge", 0.5006, 0.5045, 0.0834], ["Ge", 0.7487, 0.7476, 0.0819], ["Ge", 0.1213, 0.3795, 0.0477], ["Ge", 0.3744, 0.1219, 0.0419], ["Ge", 0.1378, 0.9004, 0.0404], ["Ge", 0.3707, 0.6444, 0.0462], ["Ge", 0.6407, 0.3965, 0.038], ["Ge", 0.8806, 0.1115, 0.0421], ["Ge", 0.6396, 0.8738, 0.0329], ["Ge", 0.8851, 0.6205, 0.0428], ["Ge", 0.0114, 0.2435, 0.005], ["Ge", 0.2326, 0.0485, 0.9885], ["Ge", 0.0084, 0.7616, 0.0054], ["Ge", 0.2092, 0.5452, 0.01], ["Ge", 0.5104, 0.2543, 0.0064], ["Ge", 0.8174, 0.9603, 0.9883], ["Ge", 0.5047, 0.7327, 0.9958], ["Ge", 0.8228, 0.4644, 0.9924], ["Mg", 0.6397, 0.5731, 0.9242], ["Mg", 0.4813, 0.6986, 0.4829], ["N", 0.4112, 0.5838, 0.6018], ["O", 0.0468, 0.2387, 0.5298], ["O", 0.7034, 0.5313, 0.8678], ["N", 0.7609, 0.8961, 0.5512], ["Mg", 0.2252, 0.9073, 0.4973], ["O", 0.518, 0.0165, 0.4911], ["Mg", 0.3916, 0.5877, 0.9407], ["O", 0.2408, 0.7802, 0.8286], ["Mg", 0.2356, 0.534, 0.7089], ["O", 0.2796, 0.4963, 0.8349], ["N", 0.7555, 0.7718, 0.8106], ["B", 0.8046, 0.0123, 0.5428], ["B", 0.743, 0.9947, 0.7396], ["Mg", 0.6979, 0.4222, 0.4824], ["O", 0.0742, 0.4794, 0.4808], ["Mg", 0.8606, 0.2363, 0.5444], ["Mg", 0.8291, 0.9355, 0.8161], ["Mg", 0.6604, 0.2128, 0.6968], ["O", 0.2699, 0.6445, 0.8998], ["O", 0.3431, 0.1423, 0.6131], ["B", 0.4629, 0.4959, 0.6264], ["Mg", 0.1641, 0.3416, 0.5063], ["O", 0.2447, 0.9724, 0.8814], ["Mg", 0.7116, 0.5641, 0.6254], ["Mg", 0.0626, 0.061, 0.5279], ["O", 0.1263, 0.3909, 0.9089], ["Mg", 0.3744, 0.9232, 0.8026], ["Mg", 0.9451, 0.5162, 0.5196], ["O", 0.2494, 0.0351, 0.5373], ["Mg", 0.2203, 0.3463, 0.8613], ["Mg", 0.3302, 0.2903, 0.5821], ["Mg", 0.19, 0.9766, 0.7217], ["B", 0.8649, 0.6046, 0.6983], ["Mg", 0.2458, 0.3198, 0.9493], ["Mg", 0.2971, 0.1468, 0.7909], ["Mg", 0.2238, 0.529, 0.6018], ["O", 0.0297, 0.7234, 0.783], ["N", 0.5989, 0.4383, 0.536], ["Mg", 0.9358, 0.7331, 0.8345], ["Mg", 0.4444, 0.6947, 0.7312], ["B", 0.7163, 0.4812, 0.5475], ["B", 0.1244, 0.2569, 0.699], ["Mg", 0.5218, 0.5933, 0.5531], ["O", 0.9107, 0.0603, 0.5584], ["N", 0.2133, 0.9836, 0.7805], ["Mg", 0.1937, 0.7793, 0.7695], ["Mg", 0.2776, 0.7876, 0.6717], ["Mg", 0.4461, 0.4128, 0.5026], ["O", 0.1797, 0.6476, 0.5615], ["O", 0.6144, 0.2319, 0.9027], ["N", 0.085, 0.8476, 0.6981], ["Mg", 0.4801, 0.9479, 0.7094], ["Mg", 0.4633, 0.3146, 0.913], ["Mg", 0.8945, 0.151, 0.7458], ["O", 0.7472, 0.1013, 0.5213], ["O", 0.8873, 0.8619, 0.4483], ["O", 0.6654, 0.2815, 0.8166], ["Mg", 0.5498, 0.8302, 0.9095], ["O", 0.4854, 0.7381, 0.864], ["O", 0.547, 0.5948, 0.9752], ["O", 0.6134, 0.6455, 0.7397], ["O", 0.4903, 0.7611, 0.5394], ["B", 0.7469, 0.279, 0.6253], ["O", 0.4839, 0.4834, 0.9025], ["O", 0.1997, 0.6033, 0.6554], ["O", 0.6332, 0.1826, 0.9835], ["O", 0.3085, 0.3255, 0.4759], ["Mg", 0.5479, 0.2013, 0.7859], ["Mg", 0.6649, 0.0458, 0.6207], ["O", 0.5257, 0.9969, 0.9001], ["N", 0.0138, 0.2537, 0.7148], ["Mg", 0.2848, 0.4151, 0.7838], ["N", 0.9011, 0.3282, 0.9739], ["O", 0.3902, 0.469, 0.7349], ["O", 0.4073, 0.2828, 0.7652], ["Mg", 0.012, 0.5648, 0.7605], ["O", 0.0841, 0.0335, 0.624], ["Mg", 0.7609, 0.243, 0.9407], ["O", 0.8269, 0.9803, 0.6389], ["O", 0.6559, 0.2627, 0.4603], ["Mg", 0.4167, 0.9849, 0.631], ["O", 0.0032, 0.1397, 0.8912], ["B", 0.0723, 0.2958, 0.569], ["O", 0.8029, 0.5415, 0.9463], ["Mg", 0.2129, 0.1111, 0.6494], ["O", 0.4145, 0.2984, 0.9679], ["O", 0.7846, 0.5365, 0.6792], ["Mg", 0.1635, 0.1026, 0.9096], ["Mg", 0.6262, 0.4764, 0.7044], ["O", 0.3772, 0.5738, 0.5094], ["Mg", 0.6639, 0.697, 0.8553], ["O", 0.3184, 0.99, 0.6835], ["O", 0.4652, 0.2407, 0.5423], ["Mg", 0.5129, 0.7064, 0.6338], ["O", 0.7837, 0.0429, 0.9425], ["Mg", 0.1855, 0.9459, 0.5848], ["Mg", 0.6157, 0.8111, 0.7759], ["N", 0.8149, 0.4119, 0.5343], ["O", 0.9777, 0.5632, 0.7005], ["Mg", 0.7673, 0.7299, 0.5275], ["N", 0.8531, 0.3958, 0.4448], ["Mg", 0.8787, 0.3688, 0.6904], ["Mg", 0.4037, 0.5825, 0.8615], ["O", 0.1962, 0.2745, 0.8091], ["N", 0.3776, 0.8479, 0.4559], ["O", 0.6825, 0.7381, 0.6374], ["Mg", 0.9267, 0.1165, 0.616], ["Mg", 0.1365, 0.9305, 0.8342], ["O", 0.1431, 0.4622, 0.7551], ["Mg", 0.8831, 0.1988, 0.8479], ["O", 0.8676, 0.5083, 0.7849], ["Mg", 0.167, 0.6316, 0.8488], ["Mg", 0.0559, 0.6873, 0.6652], ["Mg", 0.8023, 0.829, 0.6081], ["Mg", 0.5815, 0.3194, 0.5804], ["O", 0.7801, 0.0587, 0.8529], ["O", 0.1007, 0.6424, 0.9822], ["N", 0.2347, 0.2526, 0.6862], ["Mg", 0.6728, 0.7598, 0.6943], ["O", 0.8358, 0.7092, 0.7173], ["O", 0.918, 0.244, 0.7939], ["N", 0.9933, 0.6312, 0.883], ["O", 0.4601, 0.8481, 0.7613], ["N", 0.7117, 0.5973, 0.5656], ["Mg", 0.0347, 0.7367, 0.5682], ["O", 0.7134, 0.1114, 0.7417], ["Mg", 0.3363, 0.7257, 0.5706], ["N", 0.1765, 0.37, 0.5693], ["N", 0.1333, 0.1815, 0.973], ["Mg", 0.0655, 0.3121, 0.7731], ["O", 0.4325, 0.7805, 0.951], ["O", 0.5473, 0.5021, 0.4586], ["Mg", 0.8702, 0.501, 0.8804], ["Mg", 0.4165, 0.2325, 0.662], ["Mg", 0.7649, 0.6348, 0.7709], ["O", 0.8082, 0.2359, 0.6578], ["O", 0.3087, 0.227, 0.8973], ["N", 0.9132, 0.8403, 0.9686], ["O", 0.8576, 0.9714, 0.7544], ["Mg", 0.2077, 0.6053, 0.5045], ["O", 0.0874, 0.8797, 0.5411], ["O", 0.3077, 0.8502, 0.6121], ["Mg", 0.5837, 0.9063, 0.5397], ["Mg", 0.8636, 0.7102, 0.9261], ["Mg", 0.6065, 0.0817, 0.939], ["Mg", 0.9914, 0.2955, 0.9181], ["O", 0.9647, 0.7615, 0.6211], ["Mg", 0.4044, 0.0822, 0.5544], ["Mg", 0.9577, 0.8241, 0.7393], ["O", 0.4441, 0.3722, 0.6209], ["O", 0.6678, 0.9089, 0.7276], ["O", 0.9688, 0.9014, 0.8499], ["Mg", 0.7868, 0.3572, 0.7822], ["O", 0.2643, 0.4909, 0.9645], ["O", 0.6801, 0.7296, 0.474], ["O", 0.2769, 0.6933, 0.7281], ["Mg", 0.3121, 0.8055, 0.8836], ["Mg", 0.3843, 0.0745, 0.8757], ["O", 0.716, 0.2006, 0.5952], ["O", 0.5494, 0.0921, 0.668], ["O", 0.5429, 0.5353, 0.6557], ["O", 0.9339, 0.6841, 0.5224], ["O", 0.7384, 0.3513, 0.7264], ["Mg", 0.674, 0.3629, 0.8662], ["B", 0.4349, 0.3569, 0.7335], ["Mg", 0.9898, 0.9137, 0.6512], ["O", 0.528, 0.9966, 0.5857], ["N", 0.1639, 0.7445, 0.4703], ["Mg", 0.1262, 0.5649, 0.9242], ["Mg", 0.0079, 0.8113, 0.4918], ["O", 0.8418, 0.327, 0.8881], ["O", 0.6976, 0.744, 0.9115], ["O", 0.0679, 0.9962, 0.4716], ["O", 0.9857, 0.2736, 0.5963], ["Mg", 0.8964, 0.0001, 0.894], ["N", 0.4585, 0.0829, 0.8199], ["Mg", 0.6001, 0.1647, 0.5034], ["O", 0.6997, 0.3871, 0.6235], ["O", 0.4733, 0.7937, 0.6809], ["O", 0.5134, 0.32, 0.7048], ["Mg", 0.6142, 0.1008, 0.856]]}, "structure_after_r2scan": {"lattice_angstrom": [[11.361, 0.0, 0.0], [0.0, 11.361, 0.0], [0.0, 0.0, 33.38]], "sites_fractional": [["Ge", 0.9832, 0.9661, 0.4252], ["Ge", 0.3101, 0.3086, 0.421], ["Ge", 0.9855, 0.4618, 0.4303], ["Ge", 0.2443, 0.7627, 0.4263], ["Ge", 0.4643, 0.9659, 0.4394], ["Ge", 0.7597, 0.2719, 0.4202], ["Ge", 0.4772, 0.4568, 0.4127], ["Ge", 0.7531, 0.7631, 0.4288], ["Ge", 0.1304, 0.371, 0.3842], ["Ge", 0.3774, 0.1208, 0.3903], ["Ge", 0.1237, 0.8729, 0.3786], ["Ge", 0.3682, 0.6251, 0.3839], ["Ge", 0.6284, 0.3681, 0.372], ["Ge", 0.8734, 0.1175, 0.386], ["Ge", 0.6169, 0.8822, 0.388], ["Ge", 0.8796, 0.6215, 0.3892], ["Ge", 0.0005, 0.2453, 0.3426], ["Ge", 0.2523, 0.0054, 0.3418], ["Ge", 0.9955, 0.7444, 0.3408], ["Ge", 0.2465, 0.5016, 0.3402], ["Ge", 0.4942, 0.2369, 0.3393], ["Ge", 0.7453, 0.9985, 0.3422], ["Ge", 0.4991, 0.7506, 0.3429], ["Ge", 0.7568, 0.5071, 0.3402], ["Ge", 0.125, 0.125, 0.2978], ["Ge", 0.375, 0.375, 0.2978], ["Ge", 0.125, 0.625, 0.2978], ["Ge", 0.375, 0.875, 0.2978], ["Ge", 0.625, 0.125, 0.2978], ["Ge", 0.875, 0.375, 0.2978], ["Ge", 0.625, 0.625, 0.2978], ["Ge", 0.875, 0.875, 0.2978], ["Ge", 0.0, 0.0, 0.2553], ["Ge", 0.25, 0.25, 0.2553], ["Ge", 0.0, 0.5, 0.2553], ["Ge", 0.25, 0.75, 0.2553], ["Ge", 0.5, 0.0, 0.2553], ["Ge", 0.75, 0.25, 0.2553], ["Ge", 0.5, 0.5, 0.2553], ["Ge", 0.75, 0.75, 0.2553], ["Ge", 0.125, 0.375, 0.2127], ["Ge", 0.375, 0.125, 0.2127], ["Ge", 0.125, 0.875, 0.2127], ["Ge", 0.375, 0.625, 0.2127], ["Ge", 0.625, 0.375, 0.2127], ["Ge", 0.875, 0.125, 0.2127], ["Ge", 0.625, 0.875, 0.2127], ["Ge", 0.875, 0.625, 0.2127], ["Ge", 0.0, 0.25, 0.1702], ["Ge", 0.25, 0.0, 0.1702], ["Ge", 0.0, 0.75, 0.1702], ["Ge", 0.25, 0.5, 0.1702], ["Ge", 0.5, 0.25, 0.1702], ["Ge", 0.75, 0.0, 0.1702], ["Ge", 0.5, 0.75, 0.1702], ["Ge", 0.75, 0.5, 0.1702], ["Ge", 0.125, 0.125, 0.1276], ["Ge", 0.375, 0.375, 0.1276], ["Ge", 0.125, 0.625, 0.1276], ["Ge", 0.375, 0.875, 0.1276], ["Ge", 0.625, 0.125, 0.1276], ["Ge", 0.875, 0.375, 0.1276], ["Ge", 0.625, 0.625, 0.1276], ["Ge", 0.875, 0.875, 0.1276], ["Ge", 0.9997, 0.9993, 0.0863], ["Ge", 0.2512, 0.2512, 0.0857], ["Ge", 0.9969, 0.5019, 0.0885], ["Ge", 0.2428, 0.7638, 0.0863], ["Ge", 0.5041, 0.9941, 0.0819], ["Ge", 0.7463, 0.2512, 0.0818], ["Ge", 0.4996, 0.505, 0.0837], ["Ge", 0.7467, 0.7472, 0.0821], ["Ge", 0.1168, 0.3768, 0.0469], ["Ge", 0.3725, 0.123, 0.043], ["Ge", 0.1339, 0.8981, 0.0407], ["Ge", 0.3665, 0.6406, 0.0458], ["Ge", 0.6364, 0.3954, 0.0375], ["Ge", 0.8754, 0.1107, 0.0414], ["Ge", 0.6349, 0.872, 0.0325], ["Ge", 0.8817, 0.6195, 0.0427], ["Ge", 0.0043, 0.2418, 0.0048], ["Ge", 0.2263, 0.0483, 0.9915], ["Ge", 0.003, 0.7607, 0.006], ["Ge", 0.204, 0.5435, 0.0098], ["Ge", 0.5052, 0.2544, 0.0064], ["Ge", 0.8113, 0.9576, 0.9883], ["Ge", 0.4988, 0.7303, 0.9961], ["Ge", 0.8173, 0.4639, 0.9923], ["Mg", 0.633, 0.574, 0.9244], ["Mg", 0.4499, 0.7075, 0.4826], ["N", 0.3871, 0.5803, 0.6013], ["O", 0.031, 0.2282, 0.5268], ["O", 0.6949, 0.5318, 0.8683], ["N", 0.7433, 0.882, 0.5495], ["Mg", 0.2135, 0.9041, 0.4956], ["O", 0.5043, 0.0104, 0.4893], ["Mg", 0.3844, 0.5875, 0.9413], ["O", 0.2266, 0.7801, 0.8288], ["Mg", 0.2184, 0.5386, 0.7085], ["O", 0.2689, 0.4964, 0.8352], ["N", 0.7426, 0.7705, 0.8095], ["B", 0.7878, 0.9988, 0.542], ["B", 0.7336, 0.9936, 0.7378], ["Mg", 0.6988, 0.4153, 0.4801], ["O", 0.0659, 0.4727, 0.4795], ["Mg", 0.8457, 0.2224, 0.5429], ["Mg", 0.8164, 0.9339, 0.8159], ["Mg", 0.6426, 0.2158, 0.6975], ["O", 0.2612, 0.6436, 0.9001], ["O", 0.3258, 0.1388, 0.6114], ["B", 0.4415, 0.4928, 0.6257], ["Mg", 0.1504, 0.3294, 0.5037], ["O", 0.2323, 0.9718, 0.8826], ["Mg", 0.6871, 0.5587, 0.6251], ["Mg", 0.0456, 0.0513, 0.5263], ["O", 0.1159, 0.3891, 0.9098], ["Mg", 0.3598, 0.9284, 0.8019], ["Mg", 0.9452, 0.5046, 0.521], ["O", 0.2366, 0.032, 0.5358], ["Mg", 0.2091, 0.347, 0.862], ["Mg", 0.3087, 0.2893, 0.583], ["Mg", 0.169, 0.9845, 0.7224], ["B", 0.8441, 0.6048, 0.6968], ["Mg", 0.2376, 0.3175, 0.9501], ["Mg", 0.2734, 0.1484, 0.7924], ["Mg", 0.1997, 0.522, 0.6014], ["O", 0.0138, 0.7241, 0.7814], ["N", 0.5918, 0.4536, 0.542], ["Mg", 0.9237, 0.7311, 0.834], ["Mg", 0.4283, 0.7015, 0.7305], ["B", 0.7194, 0.4616, 0.5471], ["B", 0.107, 0.2525, 0.6993], ["Mg", 0.483, 0.5928, 0.5507], ["O", 0.8945, 0.0467, 0.5573], ["N", 0.196, 0.9843, 0.781], ["Mg", 0.1781, 0.7817, 0.7699], ["Mg", 0.2543, 0.8053, 0.6742], ["Mg", 0.4312, 0.4006, 0.5011], ["O", 0.1601, 0.639, 0.5599], ["O", 0.6048, 0.2302, 0.9028], ["N", 0.0698, 0.8489, 0.6967], ["Mg", 0.4687, 0.952, 0.7096], ["Mg", 0.4543, 0.313, 0.9134], ["Mg", 0.8839, 0.1471, 0.7465], ["O", 0.7301, 0.0888, 0.5214], ["O", 0.8811, 0.8531, 0.4469], ["O", 0.6448, 0.2864, 0.8168], ["Mg", 0.5411, 0.8296, 0.9094], ["O", 0.4756, 0.7362, 0.8641], ["O", 0.542, 0.5933, 0.9748], ["O", 0.5952, 0.6467, 0.7385], ["O", 0.4594, 0.7617, 0.5388], ["B", 0.7336, 0.2789, 0.6244], ["O", 0.4756, 0.4813, 0.9027], ["O", 0.1742, 0.5911, 0.6543], ["O", 0.6254, 0.1797, 0.9829], ["O", 0.2959, 0.3137, 0.4742], ["Mg", 0.5192, 0.2138, 0.7891], ["Mg", 0.6468, 0.0473, 0.6218], ["O", 0.5149, 0.9959, 0.8997], ["N", 0.9967, 0.2546, 0.7152], ["Mg", 0.2658, 0.4182, 0.7838], ["N", 0.8943, 0.3268, 0.9736], ["O", 0.3716, 0.4722, 0.7323], ["O", 0.383, 0.2892, 0.765], ["Mg", 0.9943, 0.5663, 0.7591], ["O", 0.0665, 0.03, 0.6219], ["Mg", 0.751, 0.2415, 0.942], ["O", 0.8086, 0.9786, 0.6375], ["O", 0.6582, 0.2528, 0.4604], ["Mg", 0.4019, 0.9821, 0.6312], ["O", 0.9916, 0.1382, 0.8915], ["B", 0.0535, 0.2869, 0.5658], ["O", 0.7972, 0.5405, 0.9458], ["Mg", 0.1949, 0.1056, 0.6484], ["O", 0.4062, 0.2951, 0.9682], ["O", 0.7621, 0.5374, 0.6782], ["Mg", 0.1509, 0.1028, 0.9106], ["Mg", 0.6032, 0.4802, 0.7055], ["O", 0.3657, 0.5635, 0.5054], ["Mg", 0.6538, 0.696, 0.855], ["O", 0.3013, 0.9873, 0.6835], ["O", 0.4595, 0.2465, 0.5395], ["Mg", 0.4909, 0.7022, 0.634], ["O", 0.7758, 0.0391, 0.9424], ["Mg", 0.1698, 0.946, 0.5834], ["Mg", 0.6028, 0.8136, 0.7752], ["N", 0.8111, 0.399, 0.5311], ["O", 0.9559, 0.5606, 0.6992], ["Mg", 0.749, 0.7187, 0.5244], ["N", 0.8474, 0.3911, 0.4413], ["Mg", 0.86, 0.3718, 0.6922], ["Mg", 0.3939, 0.5803, 0.8624], ["O", 0.1754, 0.2787, 0.8097], ["N", 0.3619, 0.8491, 0.4529], ["O", 0.6636, 0.7317, 0.6336], ["Mg", 0.9095, 0.1119, 0.6146], ["Mg", 0.1229, 0.9296, 0.8355], ["O", 0.1266, 0.4659, 0.7546], ["Mg", 0.8724, 0.1979, 0.8483], ["O", 0.8509, 0.5062, 0.7818], ["Mg", 0.1557, 0.631, 0.8497], ["Mg", 0.0378, 0.6845, 0.6648], ["Mg", 0.7848, 0.829, 0.6074], ["Mg", 0.5649, 0.3172, 0.5824], ["O", 0.7674, 0.0589, 0.8521], ["O", 0.0963, 0.6418, 0.9826], ["N", 0.2163, 0.2441, 0.6853], ["Mg", 0.6556, 0.7612, 0.692], ["O", 0.8177, 0.7109, 0.7152], ["O", 0.8996, 0.2446, 0.7939], ["N", 0.9848, 0.6298, 0.8825], ["O", 0.4465, 0.8526, 0.7609], ["N", 0.6719, 0.5739, 0.5604], ["Mg", 0.0173, 0.7324, 0.568], ["O", 0.7091, 0.1107, 0.7376], ["Mg", 0.3082, 0.726, 0.5741], ["N", 0.1561, 0.364, 0.5663], ["N", 0.1275, 0.1756, 0.9729], ["Mg", 0.0455, 0.3174, 0.7734], ["O", 0.4265, 0.7783, 0.9513], ["O", 0.5417, 0.4712, 0.4605], ["Mg", 0.8597, 0.5008, 0.8829], ["Mg", 0.3959, 0.2278, 0.6629], ["Mg", 0.7477, 0.6338, 0.7699], ["O", 0.7906, 0.2394, 0.6578], ["O", 0.2982, 0.2272, 0.8975], ["N", 0.9086, 0.839, 0.9688], ["O", 0.8458, 0.968, 0.7545], ["Mg", 0.1955, 0.596, 0.5034], ["O", 0.0754, 0.8717, 0.5397], ["O", 0.2863, 0.8515, 0.6132], ["Mg", 0.5652, 0.9011, 0.5402], ["Mg", 0.8568, 0.7111, 0.926], ["Mg", 0.5992, 0.0776, 0.9388], ["Mg", 0.9797, 0.2949, 0.9179], ["O", 0.9455, 0.7584, 0.6202], ["Mg", 0.3904, 0.0842, 0.554], ["Mg", 0.9413, 0.8233, 0.7383], ["O", 0.4248, 0.3688, 0.6197], ["O", 0.6554, 0.9092, 0.7263], ["O", 0.9553, 0.8994, 0.8499], ["Mg", 0.7675, 0.3561, 0.7819], ["O", 0.2569, 0.4894, 0.9639], ["O", 0.67, 0.7178, 0.4709], ["O", 0.2611, 0.7, 0.7263], ["Mg", 0.302, 0.8044, 0.8834], ["Mg", 0.372, 0.0739, 0.8769], ["O", 0.7006, 0.1976, 0.595], ["O", 0.5306, 0.0922, 0.6675], ["O", 0.5238, 0.5317, 0.6542], ["O", 0.9162, 0.6718, 0.5229], ["O", 0.7146, 0.355, 0.7264], ["Mg", 0.6625, 0.364, 0.867], ["B", 0.4127, 0.359, 0.7324], ["Mg", 0.9728, 0.9114, 0.6504], ["O", 0.5126, 0.9962, 0.5852], ["N", 0.1557, 0.7369, 0.4695], ["Mg", 0.1181, 0.5638, 0.9249], ["Mg", 0.9973, 0.7967, 0.4908], ["O", 0.8308, 0.3262, 0.8881], ["O", 0.6904, 0.7449, 0.9111], ["O", 0.0595, 0.9906, 0.4701], ["O", 0.9661, 0.2648, 0.5927], ["Mg", 0.8835, 0.9991, 0.8936], ["N", 0.4393, 0.0872, 0.8204], ["Mg", 0.5899, 0.1545, 0.5009], ["O", 0.69, 0.388, 0.6194], ["O", 0.4644, 0.7989, 0.6797], ["O", 0.491, 0.3171, 0.7043], ["Mg", 0.6015, 0.1025, 0.8555]]}, "definitions": "The barrier for holes is the channel's valence edge less the insulator's, and that for electrons is the insulator's conduction edge less the channel's. By our own rule, the glass's valence edge passes over one filled level for every 20 anions, which in oxides usually puts it 0.2 to 0.7 eV under the highest, and with nitrogen can put it further. Its conduction edge passes over up to as many empty levels that are spread over fewer than ten atoms.", "notes_on_the_results": {"why_null": "Most of this design's stacks have no gap, so charge can cross their interfaces and pin the line-up. The mean barriers are left null, as are those of each stack with no gap."}, "run_times": ["r²SCAN and HSE06 on the channel's crystal in our DFT code (8 atoms): 44 s on 16 vCPUs (Intel Xeon).", "melt, quench and vibrations of the glass with PET-MAD, 6 runs (135 atoms): 2,347 to 3,292 s each on 4 vCPUs (AMD EPYC, Intel Xeon).", "r²SCAN relaxation of the glass in our DFT code, 6 runs (135 atoms): 125 to 458 s each on 16 vCPUs (AMD EPYC, Intel Xeon).", "levels of the glass in our DFT code, once with HSE06 and twice with dielectric-dependent PBE0, 6 runs (135 atoms): 341 to 858 s each on 16 vCPUs (AMD EPYC, Intel Xeon).", "melt and quench of the insulator on the channel with PET-MAD, 10 runs (271 atoms): 1,318 to 2,472 s each on 16 vCPUs (AMD EPYC).", "r²SCAN relaxation of the stack in our DFT code, 10 runs (271 atoms): 247 to 940 s each on 16 vCPUs (AMD EPYC, Intel Xeon)."]}